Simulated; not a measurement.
{"formula": "La3Zn4Ga4", "space_group": "Immm", "property": "plasma frequency and Fermi velocity", "method": {"name": "r²SCAN", "program": "The DFT code and BoltzTraP2 26.3.1", "known_error": "In our tests on 28 metals, its plasma frequencies missed the measured ones by 13% in the median and were mostly too high, most of all in the magnets Fe and FeSn, at 1.7 and 2.6 times the measured."}, "notes": ["BoltzTraP2 interpolated the bands from 1056 irreducible k-points. The sums over the Fermi surface are at 300 K, without spin–orbit coupling. The plasma frequency is Drude's, unscreened. All electrons are taken to have one mean free path λ, which isn't calculated. Correlations that make electrons heavier are left out."], "values": {"plasma_frequency_eV": 3.14, "rms_fermi_velocity_1e5_m_per_s": 4.12, "resistivity_times_mean_free_path_1e-16_ohm_m2": 22.4, "lowest_plasma_frequency_eV": 2.29, "highest_plasma_frequency_eV": 3.7, "resistivity_times_mean_free_path_along_best_axis_1e-16_ohm_m2": 17.8, "resistivity_times_mean_free_path_along_worst_axis_1e-16_ohm_m2": 44.4}, "structure": {"cell": {"a": 4.369, "b": 4.36, "c": 25.231}, "sites": [["La", "2a", 0, 0, 0], ["La", "4j", 0.5, 0, 0.3479], ["Zn", "4i", 0, 0, 0.2503], ["Zn", "4j", 0.5, 0, 0.0967], ["Ga", "4i", 0, 0, 0.4499], ["Ga", "4j", 0.5, 0, 0.1952]], "relaxed_in": "r²SCAN", "starting_structure": "a calculated one from the Alexandria database"}, "ground_state": {"method": "r²SCAN", "program": "dft", "energy_above_hull_meV_per_atom": 18, "magnetic_order": "none"}, "notes_on_the_results": {"notes": ["The plasma frequency is 3.70 eV along b, 3.27 along a and 2.29 along c, with a root mean square of 3.14. On their own k-mesh, these sums have 0.49 states per eV and atom at the Fermi level.", "The resistivity times λ is 17.8 × 10⁻¹⁶ Ω m² along b, 18.1 along a and 44.4 along c, with a harmonic mean of 22.4."]}, "run_times": {"this_property": ["r²SCAN single point with band energies, 7 runs (11 atoms, 200 k-points): from 15 s (bands at 75 k-points) to 42 s (bands at 1,056 k-points) on 16 vCPUs (AMD EPYC), summing to 3.2 min.", "BoltzTraP2, band interpolation and Boltzmann transport, 4 runs (11 atoms, 8 bands): from 3 s (75 irreducible k-points) to 8 s (1,056 irreducible k-points) on 4 vCPUs (Intel Xeon), summing to 18 s.", "Together these used 52 vCPU-minutes."]}}